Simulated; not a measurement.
{"formula": "Au3InTiTe4", "space_group": "P-43m", "property": "band gap", "method": {"name": "HSE06, without phonons or spin–orbit coupling, but for the values that name the coupling", "program": "dft", "known_error": "In our tests on 150 semiconductors to which it gave 1 to 4 eV, HSE06 missed the measured gap by 0.3 eV on average, and was up to about 1 eV too narrow in ionic ones."}, "notes": ["HSE06's band edges were sought on its k-mesh, at points where the ground state's bands lie at or near their edges, and where its own levels pointed to a narrower gap. So a place that symmetry doesn't fix is usually taken from those bands, and is only rough.", "The change that spin–orbit coupling makes to the gap is from HSE06 made self-consistent with it.", "In our tests on 16 gaps under 4 eV, HSE06 with the coupling was 0.2 eV narrower than measured on average, and it can be 1 eV narrower in an ionic crystal.", "Coordinates of k are in the reciprocal axes of the conventional cell."], "structure": {"cell": {"a": 6.53}, "sites": [["Au", "3c", 0, 0.5, 0.5], ["In", "1a", 0, 0, 0], ["Ti", "1b", 0.5, 0.5, 0.5], ["Te", "4e", 0.2669, 0.2669, 0.2669]], "relaxed_in": "r²SCAN+rVV10", "starting_structure": "a calculated one from the Open Quantum Materials Database"}, "values": {"band_gap_eV": 1.62, "gap_type": "indirect", "valence_top_at": "R", "conduction_bottom_at": "near k = (0.33, 0.33, 0)", "least_direct_gap_eV": 1.77, "least_direct_gap_at": "near k = (0.5, 0.16, 0)", "band_gap_with_spin_orbit_eV": 1.45, "least_direct_gap_with_spin_orbit_eV": 1.65}, "ground_state": {"method": "r²SCAN+rVV10", "program": "dft", "energy_above_hull_meV_per_atom": 205, "band_gap_eV": 1.16, "band_gap_with_spin_orbit_eV": 1.08, "magnetic_order": "none"}, "run_times": {"this_property": ["HSE06 single point with band energies, 3 runs (9 atoms): from 17 s (3×3×3 k-mesh, bands at 3 k-points) to 28 s (54 k-points, bands at 4 k-points) on 16 vCPUs (AMD EPYC), summing to 67 s.", "HSE06+SOC single point with band energies (9 atoms, 3×3×3 k-mesh, bands at 3 k-points): 66 s on 32 vCPUs (AMD EPYC).", "Together these used 53 vCPU-minutes."]}}